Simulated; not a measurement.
{"series": "Responses to fields and strains: Wurtzites with 9 Zr on cation sites and 3 cation vacancies, in a cell of 48 formula units, stress-free", "what_changes": "the host", "about": "These values are gathered from the members' own records, and the series may have further members that aren't given here. A pair of members is compared in the methods that have both. The methods disagree on it if two put it in opposite orders, each by more than any stated margin, and it's otherwise too close to tell if one is within that margin. Signs are counted likewise. A percentage is null where the mean size is within the margin. Agreement between methods doesn't show that they're right.", "quantities": [{"quantity": "the wurtzite phase's static permittivity along c", "methods_and_checks": [{"for": ["AlN", "Al0.75Sc0.25N"], "about": "DFT, for one domain at 0 K, from structures that the learned potential PET-MAD proposed. Each functional has its own relaxations. Against measurements, the static permittivity of stress-free cells in r²SCAN+rVV10 had errors of −35 to +15% (9 values) in AlN and its alloys."}, {"for": ["GaN"], "about": "DFT, for one domain at 0 K, from structures that the learned potential PET-MAD proposed. Each functional has its own relaxations. Against measurements, the static permittivity of stress-free cells in r²SCAN+rVV10 had errors of +0 to +1% (2 values) in GaN."}], "members": [{"member": "AlN", "r²SCAN+rVV10": 15.9, "r²SCAN": 16.2, "PBEsol": 17.2, "LDA": 16.54, "HSE06": 16.16}, {"member": "GaN", "r²SCAN+rVV10": 18.95, "PBEsol": 19.5, "LDA": 17.69}, {"member": "Al0.75Sc0.25N", "r²SCAN+rVV10": 26.96, "r²SCAN": 27.17, "PBEsol": 31.75, "LDA": 31.69, "HSE06": 27.66}], "agreement": {"margin": 0.05, "all methods": {"on_each_member's_sign": {"agree": 3, "disagree": 0}, "on_each_pair's_order": {"agree": 3, "disagree": 0}}, "PBEsol against r²SCAN+rVV10": {"on_each_member's_sign": {"agree": 3, "disagree": 0}, "on_each_pair's_order": {"agree": 3, "disagree": 0}, "mean_difference": 2.21, "mean_absolute_difference_as_percent_of_the_mean_size": 10.7, "mean_absolute_difference_in_changes_between_members_as_percent_of_their_mean_size": 38.3}, "LDA against r²SCAN+rVV10": {"on_each_member's_sign": {"agree": 3, "disagree": 0}, "on_each_pair's_order": {"agree": 3, "disagree": 0}, "mean_difference": 1.37, "mean_absolute_difference_as_percent_of_the_mean_size": 10.7, "mean_absolute_difference_in_changes_between_members_as_percent_of_their_mean_size": 54.2}, "r²SCAN against r²SCAN+rVV10": {"on_each_member's_sign": {"agree": 2, "disagree": 0}, "on_each_pair's_order": {"agree": 1, "disagree": 0}, "mean_difference": 0.255, "mean_absolute_difference_as_percent_of_the_mean_size": 1.2, "mean_absolute_difference_in_changes_between_members_as_percent_of_their_mean_size": 0.8}, "HSE06 against r²SCAN+rVV10": {"on_each_member's_sign": {"agree": 2, "disagree": 0}, "on_each_pair's_order": {"agree": 1, "disagree": 0}, "mean_difference": 0.48, "mean_absolute_difference_as_percent_of_the_mean_size": 2.2, "mean_absolute_difference_in_changes_between_members_as_percent_of_their_mean_size": 4.0}}}, {"quantity": "the wurtzite phase's e33, in C/m²", "methods_and_checks": [{"for": ["AlN", "Al0.75Sc0.25N"], "about": "DFT, for one domain at 0 K, from structures that the learned potential PET-MAD proposed. Each functional has its own relaxations. Against measurements, the constants e of stress-free cells in r²SCAN+rVV10 had errors of −13 to +24% (14 values) in AlN and its alloys."}, {"for": ["GaN"], "about": "DFT, for one domain at 0 K, from structures that the learned potential PET-MAD proposed. Each functional has its own relaxations. This quantity wasn't checked against measurements in GaN."}], "members": [{"member": "AlN", "r²SCAN+rVV10": 1.92, "r²SCAN": 1.84, "PBEsol": 2.11, "LDA": 2.2, "HSE06": 1.98}, {"member": "GaN", "r²SCAN+rVV10": 0.64, "PBEsol": 0.78, "LDA": 0.83}, {"member": "Al0.75Sc0.25N", "r²SCAN+rVV10": 3.55, "r²SCAN": 3.82, "PBEsol": 3.82, "LDA": 3.99, "HSE06": 3.63}], "agreement": {"margin": 0.015, "all methods": {"on_each_member's_sign": {"agree": 3, "disagree": 0}, "on_each_pair's_order": {"agree": 3, "disagree": 0}}, "PBEsol against r²SCAN+rVV10": {"on_each_member's_sign": {"agree": 3, "disagree": 0}, "on_each_pair's_order": {"agree": 3, "disagree": 0}, "mean_difference": 0.2, "mean_absolute_difference_as_percent_of_the_mean_size": 9.8, "mean_absolute_difference_in_changes_between_members_as_percent_of_their_mean_size": 4.5}, "LDA against r²SCAN+rVV10": {"on_each_member's_sign": {"agree": 3, "disagree": 0}, "on_each_pair's_order": {"agree": 3, "disagree": 0}, "mean_difference": 0.303, "mean_absolute_difference_as_percent_of_the_mean_size": 14.9, "mean_absolute_difference_in_changes_between_members_as_percent_of_their_mean_size": 8.6}, "r²SCAN against r²SCAN+rVV10": {"on_each_member's_sign": {"agree": 2, "disagree": 0}, "on_each_pair's_order": {"agree": 1, "disagree": 0}, "mean_difference": 0.095, "mean_absolute_difference_as_percent_of_the_mean_size": 6.4, "mean_absolute_difference_in_changes_between_members_as_percent_of_their_mean_size": 21.5}, "HSE06 against r²SCAN+rVV10": {"on_each_member's_sign": {"agree": 2, "disagree": 0}, "on_each_pair's_order": {"agree": 1, "disagree": 0}, "mean_difference": 0.07, "mean_absolute_difference_as_percent_of_the_mean_size": 2.6, "mean_absolute_difference_in_changes_between_members_as_percent_of_their_mean_size": 1.2}}}, {"quantity": "the wurtzite phase's d33 with its plane clamped, in pm/V", "methods_and_checks": [{"for": ["AlN", "Al0.75Sc0.25N"], "about": "DFT, for one domain at 0 K, from structures that the learned potential PET-MAD proposed. Each functional has its own relaxations. Against measurements, the constants d of stress-free cells in r²SCAN+rVV10 had errors of −22 to +28% (9 values) in AlN and its alloys."}, {"for": ["GaN"], "about": "DFT, for one domain at 0 K, from structures that the learned potential PET-MAD proposed. Each functional has its own relaxations. This quantity wasn't checked against measurements in GaN."}], "members": [{"member": "AlN", "r²SCAN+rVV10": 7.43, "r²SCAN": 7.17, "PBEsol": 9.19, "LDA": 9.11, "HSE06": 7.91}, {"member": "GaN", "r²SCAN+rVV10": 2.25, "PBEsol": 2.85, "LDA": 2.84}, {"member": "Al0.75Sc0.25N", "r²SCAN+rVV10": 20.72, "r²SCAN": 25.2, "PBEsol": 24.77, "LDA": 24.93, "HSE06": 21.43}], "agreement": {"margin": 0.05, "all methods": {"on_each_member's_sign": {"agree": 3, "disagree": 0}, "on_each_pair's_order": {"agree": 3, "disagree": 0}}, "PBEsol against r²SCAN+rVV10": {"on_each_member's_sign": {"agree": 3, "disagree": 0}, "on_each_pair's_order": {"agree": 3, "disagree": 0}, "mean_difference": 2.14, "mean_absolute_difference_as_percent_of_the_mean_size": 21.1, "mean_absolute_difference_in_changes_between_members_as_percent_of_their_mean_size": 18.7}, "LDA against r²SCAN+rVV10": {"on_each_member's_sign": {"agree": 3, "disagree": 0}, "on_each_pair's_order": {"agree": 3, "disagree": 0}, "mean_difference": 2.16, "mean_absolute_difference_as_percent_of_the_mean_size": 21.3, "mean_absolute_difference_in_changes_between_members_as_percent_of_their_mean_size": 19.6}, "r²SCAN against r²SCAN+rVV10": {"on_each_member's_sign": {"agree": 2, "disagree": 0}, "on_each_pair's_order": {"agree": 1, "disagree": 0}, "mean_difference": 2.11, "mean_absolute_difference_as_percent_of_the_mean_size": 16.8, "mean_absolute_difference_in_changes_between_members_as_percent_of_their_mean_size": 35.7}, "HSE06 against r²SCAN+rVV10": {"on_each_member's_sign": {"agree": 2, "disagree": 0}, "on_each_pair's_order": {"agree": 1, "disagree": 0}, "mean_difference": 0.595, "mean_absolute_difference_as_percent_of_the_mean_size": 4.2, "mean_absolute_difference_in_changes_between_members_as_percent_of_their_mean_size": 1.7}}}, {"quantity": "the wurtzite phase's thickness coupling kt², in %", "methods_and_checks": [{"for": ["AlN", "Al0.75Sc0.25N"], "about": "DFT, for one domain at 0 K, from structures that the learned potential PET-MAD proposed. Each functional has its own relaxations. Against measurements, the coupling of stress-free cells in r²SCAN+rVV10 had errors of −4 to +94% (7 values) in AlN and its alloys."}, {"for": ["GaN"], "about": "DFT, for one domain at 0 K, from structures that the learned potential PET-MAD proposed. Each functional has its own relaxations. This quantity wasn't checked against measurements in GaN."}], "members": [{"member": "AlN", "r²SCAN+rVV10": 9.2, "r²SCAN": 8.4, "PBEsol": 11.3, "LDA": 12.0, "HSE06": 9.9}, {"member": "GaN", "r²SCAN+rVV10": 0.9, "PBEsol": 1.3, "LDA": 1.5}, {"member": "Al0.75Sc0.25N", "r²SCAN+rVV10": 23.5, "r²SCAN": 28.6, "PBEsol": 25.2, "LDA": 26.2, "HSE06": 24.1}], "agreement": {"margin": 0.15, "all methods": {"on_each_member's_sign": {"agree": 3, "disagree": 0}, "on_each_pair's_order": {"agree": 3, "disagree": 0}}, "PBEsol against r²SCAN+rVV10": {"on_each_member's_sign": {"agree": 3, "disagree": 0}, "on_each_pair's_order": {"agree": 3, "disagree": 0}, "mean_difference": 1.4, "mean_absolute_difference_as_percent_of_the_mean_size": 12.5, "mean_absolute_difference_in_changes_between_members_as_percent_of_their_mean_size": 7.5}, "LDA against r²SCAN+rVV10": {"on_each_member's_sign": {"agree": 3, "disagree": 0}, "on_each_pair's_order": {"agree": 3, "disagree": 0}, "mean_difference": 2.03, "mean_absolute_difference_as_percent_of_the_mean_size": 18.2, "mean_absolute_difference_in_changes_between_members_as_percent_of_their_mean_size": 9.7}, "r²SCAN against r²SCAN+rVV10": {"on_each_member's_sign": {"agree": 2, "disagree": 0}, "on_each_pair's_order": {"agree": 1, "disagree": 0}, "mean_difference": 2.15, "mean_absolute_difference_as_percent_of_the_mean_size": 18.0, "mean_absolute_difference_in_changes_between_members_as_percent_of_their_mean_size": 41.3}, "HSE06 against r²SCAN+rVV10": {"on_each_member's_sign": {"agree": 2, "disagree": 0}, "on_each_pair's_order": {"agree": 1, "disagree": 0}, "mean_difference": 0.65, "mean_absolute_difference_as_percent_of_the_mean_size": 4.0, "mean_absolute_difference_in_changes_between_members_as_percent_of_their_mean_size": 0.7}}}, {"quantity": "the wurtzite phase's C33, in GPa", "methods_and_checks": [{"for": ["AlN", "Al0.75Sc0.25N"], "about": "DFT, for one domain at 0 K, from structures that the learned potential PET-MAD proposed. Each functional has its own relaxations. Against measurements, the stiffness of stress-free cells in r²SCAN+rVV10 had errors of −16 to +14% (19 values) in AlN and its alloys."}, {"for": ["GaN"], "about": "DFT, for one domain at 0 K, from structures that the learned potential PET-MAD proposed. Each functional has its own relaxations. Against measurements, the stiffness of stress-free cells in r²SCAN+rVV10 had errors of −2 to +5% (5 values) in GaN."}], "members": [{"member": "AlN", "r²SCAN+rVV10": 258.0, "r²SCAN": 257.0, "PBEsol": 230.0, "LDA": 241.0, "HSE06": 251.0}, {"member": "GaN", "r²SCAN+rVV10": 286.0, "PBEsol": 273.0, "LDA": 292.0}, {"member": "Al0.75Sc0.25N", "r²SCAN+rVV10": 171.0, "r²SCAN": 152.0, "PBEsol": 154.0, "LDA": 160.0, "HSE06": 169.0}], "agreement": {"margin": 1.5, "all methods": {"on_each_member's_sign": {"agree": 3, "disagree": 0}, "on_each_pair's_order": {"agree": 3, "disagree": 0}}, "PBEsol against r²SCAN+rVV10": {"on_each_member's_sign": {"agree": 3, "disagree": 0}, "on_each_pair's_order": {"agree": 3, "disagree": 0}, "mean_difference": -19.3, "mean_absolute_difference_as_percent_of_the_mean_size": 8.1, "mean_absolute_difference_in_changes_between_members_as_percent_of_their_mean_size": 13.0}, "LDA against r²SCAN+rVV10": {"on_each_member's_sign": {"agree": 3, "disagree": 0}, "on_each_pair's_order": {"agree": 3, "disagree": 0}, "mean_difference": -7.33, "mean_absolute_difference_as_percent_of_the_mean_size": 4.8, "mean_absolute_difference_in_changes_between_members_as_percent_of_their_mean_size": 20.0}, "r²SCAN against r²SCAN+rVV10": {"on_each_member's_sign": {"agree": 2, "disagree": 0}, "on_each_pair's_order": {"agree": 1, "disagree": 0}, "mean_difference": -10.0, "mean_absolute_difference_as_percent_of_the_mean_size": 4.7, "mean_absolute_difference_in_changes_between_members_as_percent_of_their_mean_size": 20.7}, "HSE06 against r²SCAN+rVV10": {"on_each_member's_sign": {"agree": 2, "disagree": 0}, "on_each_pair's_order": {"agree": 1, "disagree": 0}, "mean_difference": -4.5, "mean_absolute_difference_as_percent_of_the_mean_size": 2.1, "mean_absolute_difference_in_changes_between_members_as_percent_of_their_mean_size": 5.7}}}]}